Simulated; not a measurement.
{"formula": "RhZnIn2", "space_group": "P6_3/mmc", "property": "orbital make-up of the electronic states", "method": {"name": "r²SCAN, with Löwdin's projections of the states", "program": "our DFT code", "known_error": "In our tests on 61 crystals, our DFT code and VASP agreed within 0.05 eV on a centre and 1 point on a share nine times in ten, but another choice of orbitals often changes a share by 10 to 60% of itself, and typically moves a centre by 0.1 eV, or by 0.3 for an early metal's d and 0.7 for a metal's p."}, "notes": ["Our DFT code projects the states on free atoms' orbitals, made orthogonal by Löwdin's method, and our own script averages over energy, so counts and shares are approximate.", "A shell's centre is the mean energy of the middle 80% of its filled states, over all its element's atoms, and its marks are the means around their 10% and 90% points. Its count includes its share of the bonds, so a formally empty shell has one too.", "In our tests against measurement (in arXiv:1505.05245 and arXiv:2007.11150), r²SCAN put the d states of Zn and Cd 1.6 to 3.2 eV too high.", "Energies are from the Fermi level, and states are counted down to −12 eV, or −17 for Zn 3d, In 5s and In 5p. A shell may have gaps between its marks, so its centre is a mean and needn't be a level. Weight in a distant band can pull a mark far out, and the centre too.", "Densities of states are of both spins, and are converged to about 5%, except beside narrow peaks and in dips. Those at the Fermi level are averaged over about 0.1 eV, so beside a steep edge they take in its tail.", "The rest of the states lies in shells that aren't named, such as most elements' outer s, or in no orbital, as between the atoms. Most metals' empty p shells aren't projected on, so their neighbours' counts and shares take in part of that weight.", "These states are calculated without spin–orbit coupling, which would split In 5p."], "values": {"filled_shells": {"Rh 4d": {"electrons_per_atom": 8.6, "centre_eV": -2.56, "lower_mark_eV": -4.5, "upper_mark_eV": -1.2}, "Zn 3d": {"electrons_per_atom": 10.0, "centre_eV": -7.57, "lower_mark_eV": -7.8, "upper_mark_eV": -7.2}, "In 5s": {"electrons_per_atom": 1.0, "centre_eV": -6.75, "lower_mark_eV": -9.5, "upper_mark_eV": -2.9}, "In 5p": {"electrons_per_atom": 2.3, "centre_eV": -3.91, "lower_mark_eV": -8.1, "upper_mark_eV": -0.9}}, "states_at_the_fermi_level_per_eV_per_atom": 0.21, "mean_states_per_eV_per_atom_in_ranges_from_the_fermi_level": {"−1.5 to 0 eV": 0.41, "−0.3 to 0 eV": 0.24, "0 to 0.3 eV": 0.2, "0 to 1.5 eV": 0.3}, "shares_at_the_fermi_level_percent": {"In 5p": 44, "Rh 4d": 34, "In 5s": 7, "Zn 3d": 1, "the rest": 14}, "states_at_the_fermi_level_per_eV_per_atom_of_its_element": {"Rh 4d": 0.29, "Zn 3d": 0.008, "In 5s": 0.031, "In 5p": 0.18}}, "structure": {"cell": {"a": 4.425, "c": 8.624}, "sites": [["Rh", "2c", "1/3", "2/3", 0.25], ["Zn", "2b", 0, 0, 0.25], ["In", "4f", "1/3", "2/3", 0.5817]], "relaxed_in": "r²SCAN", "starting_structure": "a calculated one from the Alexandria database"}, "ground_state": {"method": "r²SCAN", "program": "our DFT code", "energy_above_hull_meV_per_atom": 60, "magnetic_order": "none"}, "notes_on_the_results": {"notes": ["Within 1.5 eV of the Fermi level the density of states, per eV and atom and averaged over about 0.1 eV, is highest (0.62) at −1.15 eV. Within 1.5 eV of the Fermi level it is lowest (0.18) at +0.35 eV."]}, "run_times": {"this_property": ["Our DFT code, r²SCAN single point with density of states (8 atoms, 324 k-points, 2,312-point k-mesh for the density of states): 27 s on 4 vCPUs (AMD EPYC)."]}}